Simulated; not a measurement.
{"formula": "MnZrNbO6", "space_group": "P4_2nm", "property": "Bader charges", "method": {"name": "r²SCAN+U (U = 1.7 eV on Mn), with Bader's analysis of the density", "program": "our DFT code", "known_error": "In our tests on over 100 crystals, our DFT code's and VASP's mean charges of an element differed by 0.01 e in the median, and by about 0.3 e at most, in perchlorates, where our DFT code's match a calculation with all the electrons."}, "notes": ["A Bader charge is not an oxidation state: in a salt it's usually smaller, and in an alloy it also counts how the atoms share the space.", "Our own script averages the atoms' charges, and gives any maximum of the density on a bond between two like atoms of a non-metal or metalloid to those atoms.", "The remaining notes are on the crystal's structure and ground state.", "In our tests on oxides, the gap in r²SCAN with a U missed measured ones by 0.5 eV on average, and was about as often too wide as too narrow.", "r²SCAN+U can choose the wrong magnetic order, or give one to a crystal that really has none."], "values": {"mean_charges_e": {"Mn": 1.9, "Zr": 2.7, "Nb": 2.89, "O": -1.25}, "mean_basin_volumes_Å3": {"Mn": 7.8, "Zr": 10.1, "Nb": 9.0, "O": 13.2}}, "structure": {"cell": {"a": 4.797, "c": 9.214}, "sites": [["Mn", "2a", 0, 0, 0], ["Zr", "2a", 0, 0, 0.3322], ["Nb", "2a", 0, 0, 0.6651], ["O", "4c", 0.1869, 0.1869, 0.8386], ["O", "4c", 0.1896, 0.1896, 0.5119], ["O", "4c", 0.1986, 0.1986, 0.1613]], "relaxed_in": "r²SCAN+U (U = 1.7 eV on Mn)", "starting_structure": "a calculated one from the Alexandria database"}, "ground_state": {"method": "r²SCAN+U", "program": "our DFT code", "energy_above_hull_meV_per_atom": 55, "magnetic_order": "antiferromagnetic"}, "run_times": {"this_property": ["Our DFT code, r²SCAN+U single point with Bader charges (36 atoms, 96 k-points, spin-polarised): 74 s on 16 vCPUs (AMD EPYC)."]}}